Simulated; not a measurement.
{"formula": "SrHg2O2Cl2", "space_group": "P2_1/c", "property": "elastic stiffness", "method": {"name": "r²SCAN, from the stresses under strains of about 1% with the atoms relaxed, at 0 K", "program": "dft", "known_error": "In our tests of r²SCAN on semiconductors and insulators without moments, the bulk modulus was typically 6% from the measured one (167 crystals), and the shear modulus 4%, mostly too high (57)."}, "notes": ["The constants are the independent ones, in Voigt's notation, with x along a and y in the plane of a and b.", "The first three moduli are a polycrystal's, as Hill's means of Reuss's and Voigt's bounds, and they give the sound speeds and the Debye temperature. The hydrostatic bulk modulus is a single crystal's, in the limit of zero pressure. The minimum conductivity is Cahill's estimate of what vibrations alone would carry in the same solid fully disordered, at high temperature, and isn't the crystal's.", "An elastically stable crystal can still have unstable vibrations.", "The values leave out spin–orbit coupling.", "The remaining notes are on the crystal's structure and ground state.", "The gap in r²SCAN is typically 20 to 30% too narrow, by our tests."], "values": {"bulk_modulus_GPa": 45.6, "shear_modulus_GPa": 19.0, "young_modulus_GPa": 50.1, "poisson_ratio": 0.32, "elastically_stable": true, "elastic_constants_GPa": {"C11": 72.5, "C12": 39.2, "C13": 34.2, "C22": 68.9, "C23": 33.1, "C33": 59.4, "C44": 19.9, "C55": 20.0, "C66": 25.7, "C15": -2.0, "C25": -2.8, "C35": 0.8, "C46": 0.9}, "density_g_per_cm3": 6.8, "hydrostatic_bulk_modulus_GPa": 45.2, "bulk_modulus_bounds_GPa": [45.2, 46.0], "shear_modulus_bounds_GPa": [18.6, 19.4], "universal_anisotropy_index": 0.23, "bulk_over_shear_modulus": 2.4, "young_moduli_along_x_y_z_GPa": [44.7, 42.5, 38.5], "linear_compressibilities_along_x_y_z_per_TPa": [5.56, 6.63, 9.93], "longitudinal_sound_speed_km_per_s": 3.23, "transverse_sound_speed_km_per_s": 1.67, "mean_sound_speed_km_per_s": 1.87, "debye_temperature_K": 203, "minimum_lattice_thermal_conductivity_W_per_m_K": 0.49}, "structure": {"cell": {"a": 8.297, "b": 7.103, "c": 11.597, "beta": 122.32}, "sites": [["Sr", "4e", 0.1523, 0.1236, 0.3752], ["Hg", "4e", 0.233, 0.5629, 0.6051], ["Hg", "4e", 0.397, 0.6696, 0.3658], ["O", "4e", 0.1522, 0.6827, 0.7288], ["O", "4e", 0.3266, 0.0767, 0.9972], ["Cl", "4e", 0.0924, 0.1777, 0.6273], ["Cl", "4e", 0.4572, 0.6024, 0.1137]], "relaxed_in": "r²SCAN", "starting_structure": "a calculated one from the Materials Project"}, "ground_state": {"method": "r²SCAN", "program": "dft", "energy_above_hull_meV_per_atom": 0, "magnetic_order": "none"}, "run_times": {"this_property": ["r²SCAN relaxation in a fixed cell for the elastic constants, 9 runs (28 atoms, 36 k-points): from 60 s (3 steps) to 3.0 min (5 steps) on 4 vCPUs, summing to 17 min."]}}